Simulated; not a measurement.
{"series": "Core levels after adsorption of CF3 on bare silicides and aluminides", "what_changes": "the compound", "about": "These values are gathered from the members' own records, and the series may have further members that aren't given here. A pair of members is compared in the methods that have both. The methods disagree on it if two put it in opposite orders, each by more than any stated margin, and it's otherwise too close to tell if one is within that margin. Signs are counted likewise. A percentage is null where the mean size is within the margin. Agreement between methods doesn't show that they're right.", "quantities": [{"quantity": "F 1s binding energy from the Fermi level, in eV", "methods_and_checks": ["Plane-wave PAW DFT in VASP 6.6.1, as the difference of total energies with and without a core hole, corrected on a surface for the hole's periodic images. Each functional takes the same structure, which r²SCAN+rVV10 in our DFT code relaxed, mostly from a learned potential's proposal. Each element's binding energies are tied to one measured line, so the functionals' agreement on their size shows little, and it's their changes between members that test them. The runs have a frozen core, and on our test molecules r²SCAN's 2p shifts of Al, Si, P and S were on average 6 to 7% larger than all-electron PySCF's, by up to 0.6 eV, and some metals' were off by as large a share or more. A small shift whose initial- and final-state parts nearly cancel can be off by a larger one. A member with unlike atoms of an element gives the sort that its note names. Unless the quantity names an element, that atom can be of another element from one member to the next, as the one that binds comes first. Outside metals each face has its own zero, its vacuum level, so a change of binding energy between faces includes that of their potentials, and spectra wouldn't show it as it stands. Members can differ in their site and coverage, and their own records have the known errors."], "members": [{"member": "bare C54-TiSi₂(001)", "note": "1s of F in CF3, bonded to C, and to Ti of the surface; its sort is unchecked against measurements", "r²SCAN": 687.29, "RPBE": 687.11, "PBEsol": 687.22}, {"member": "bare CoSi₂(111), ending in a Si–Co–Si trilayer", "note": "1s of F in CF3, bonded to C; its sort is unchecked against measurements", "r²SCAN": 686.28, "RPBE": 686.28, "PBEsol": 686.36}, {"member": "bare NiSi(010), in the setting Pnma, whose b is the shortest axis", "note": "1s of F in CF3, bonded to C; its sort is unchecked against measurements", "r²SCAN": 686.68, "RPBE": 686.61, "PBEsol": 686.66}, {"member": "bare NiAl(110)", "note": "1s of F in CF3, bonded to C; its sort is unchecked against measurements", "r²SCAN": 685.91, "RPBE": 685.93, "PBEsol": 686.0}, {"member": "bare RuAl(110)", "note": "1s of F in CF3, bonded to C, and to Ru of the surface; its sort is unchecked against measurements", "r²SCAN": 685.46, "RPBE": 685.41, "PBEsol": 685.52}], "agreement": {"margin": 0.1, "all methods": {"on_each_member's_sign": {"agree": 5, "disagree": 0}, "on_each_pair's_order": {"agree": 10, "disagree": 0}}, "RPBE against r²SCAN": {"on_each_member's_sign": {"agree": 5, "disagree": 0}, "on_each_pair's_order": {"agree": 10, "disagree": 0}, "mean_difference": -0.056, "mean_absolute_difference_as_percent_of_the_mean_size": 0.0, "mean_absolute_difference_in_changes_between_members_as_percent_of_their_mean_size": 10.6}, "PBEsol against r²SCAN": {"on_each_member's_sign": {"agree": 5, "disagree": 0}, "on_each_pair's_order": {"agree": 10, "disagree": 0}, "mean_difference": 0.028, "mean_absolute_difference_as_percent_of_the_mean_size": 0.0, "mean_absolute_difference_in_changes_between_members_as_percent_of_their_mean_size": 9.5}}}, {"quantity": "C 1s binding energy from the Fermi level, in eV", "methods_and_checks": ["Plane-wave PAW DFT in VASP 6.6.1, as the difference of total energies with and without a core hole, corrected on a surface for the hole's periodic images. Each functional takes the same structure, which r²SCAN+rVV10 in our DFT code relaxed, mostly from a learned potential's proposal. Each element's binding energies are tied to one measured line, so the functionals' agreement on their size shows little, and it's their changes between members that test them. The runs have a frozen core, and on our test molecules r²SCAN's 2p shifts of Al, Si, P and S were on average 6 to 7% larger than all-electron PySCF's, by up to 0.6 eV, and some metals' were off by as large a share or more. A small shift whose initial- and final-state parts nearly cancel can be off by a larger one. A member with unlike atoms of an element gives the sort that its note names. Unless the quantity names an element, that atom can be of another element from one member to the next, as the one that binds comes first. Outside metals each face has its own zero, its vacuum level, so a change of binding energy between faces includes that of their potentials, and spectra wouldn't show it as it stands. Members can differ in their site and coverage, and their own records have the known errors."], "members": [{"member": "bare C54-TiSi₂(001)", "note": "1s of C in CF3, bonded to 3 F, and to Si of the surface; its sort is unchecked against measurements", "r²SCAN": 290.72, "RPBE": 290.42, "PBEsol": 290.53}, {"member": "bare CoSi₂(111), ending in a Si–Co–Si trilayer", "note": "1s of C in CF3, bonded to 3 F, and to Si of the surface; its sort is unchecked against measurements", "r²SCAN": 289.74, "RPBE": 289.58, "PBEsol": 289.71}, {"member": "bare NiSi(010), in the setting Pnma, whose b is the shortest axis", "note": "1s of C in CF3, bonded to 3 F, and to Si of the surface; its sort is unchecked against measurements", "r²SCAN": 290.22, "RPBE": 290.0, "PBEsol": 290.1}, {"member": "bare NiAl(110)", "note": "1s of C in CF3, bonded to 3 F, and to Al of the surface; its sort is unchecked against measurements", "r²SCAN": 289.01, "RPBE": 288.88, "PBEsol": 289.02}, {"member": "bare RuAl(110)", "note": "1s of C in CF3, bonded to 3 F, and to Ru of the surface; its sort is unchecked against measurements", "r²SCAN": 289.26, "RPBE": 289.1, "PBEsol": 289.25}], "agreement": {"margin": 0.1, "all methods": {"on_each_member's_sign": {"agree": 5, "disagree": 0}, "on_each_pair's_order": {"agree": 10, "disagree": 0}}, "RPBE against r²SCAN": {"on_each_member's_sign": {"agree": 5, "disagree": 0}, "on_each_pair's_order": {"agree": 10, "disagree": 0}, "mean_difference": -0.194, "mean_absolute_difference_as_percent_of_the_mean_size": 0.1, "mean_absolute_difference_in_changes_between_members_as_percent_of_their_mean_size": 9.1}, "PBEsol against r²SCAN": {"on_each_member's_sign": {"agree": 5, "disagree": 0}, "on_each_pair's_order": {"agree": 10, "disagree": 0}, "mean_difference": -0.068, "mean_absolute_difference_as_percent_of_the_mean_size": 0.0, "mean_absolute_difference_in_changes_between_members_as_percent_of_their_mean_size": 11.6}}}, {"quantity": "shift from the substrate's own line, of a surface atom that the species has changed, in eV", "methods_and_checks": ["Plane-wave PAW DFT in VASP 6.6.1, as the difference of total energies with and without a core hole, corrected on a surface for the hole's periodic images. Each functional takes the same structure, which r²SCAN+rVV10 in our DFT code relaxed, mostly from a learned potential's proposal. Each element's binding energies are tied to one measured line, so the functionals' agreement on their size shows little, and it's their changes between members that test them. The runs have a frozen core, and on our test molecules r²SCAN's 2p shifts of Al, Si, P and S were on average 6 to 7% larger than all-electron PySCF's, by up to 0.6 eV, and some metals' were off by as large a share or more. A small shift whose initial- and final-state parts nearly cancel can be off by a larger one. A member with unlike atoms of an element gives the sort that its note names. Unless the quantity names an element, that atom can be of another element from one member to the next, as the one that binds comes first. Outside metals each face has its own zero, its vacuum level, so a change of binding energy between faces includes that of their potentials, and spectra wouldn't show it as it stands. Members can differ in their site and coverage, and their own records have the known errors."], "members": [{"member": "bare C54-TiSi₂(001)", "note": "2p3/2 of surface Ti bonded to 8 Si, and to F of the species; its sort is unchecked against measurements", "r²SCAN": 0.6, "RPBE": 0.55, "PBEsol": 0.55}, {"member": "bare CoSi₂(111), ending in a Si–Co–Si trilayer", "note": "2p3/2 of surface Si bonded to 3 Co and 3 Si, and to C of the species; its sort is unchecked against measurements", "r²SCAN": -0.36, "RPBE": -0.36, "PBEsol": -0.35}, {"member": "bare NiSi(010), in the setting Pnma, whose b is the shortest axis", "note": "2p3/2 of surface Si bonded to 4 Ni and Si, and to C of the species; its sort is unchecked against measurements", "r²SCAN": -0.22, "RPBE": -0.25, "PBEsol": -0.24}, {"member": "bare NiAl(110)", "note": "2p3/2 of surface Al bonded to 6 Ni and 2 Al, and to C of the species; its sort is unchecked against measurements", "r²SCAN": -0.17, "RPBE": -0.15, "PBEsol": -0.14}, {"member": "bare RuAl(110)", "note": "3d5/2 of surface Ru bonded to 6 Al and 4 Ru, and to C of the species; its sort is unchecked against measurements", "r²SCAN": 0.35, "RPBE": 0.31, "PBEsol": 0.3}], "agreement": {"margin": 0.1, "all methods": {"on_each_member's_sign": {"agree": 5, "disagree": 0}, "on_each_pair's_order": {"agree": 9, "disagree": 0, "too_close_to_tell": 1}}, "RPBE against r²SCAN": {"on_each_member's_sign": {"agree": 5, "disagree": 0}, "on_each_pair's_order": {"agree": 9, "disagree": 0, "too_close_to_tell": 1}, "mean_difference": -0.02, "mean_absolute_difference_as_percent_of_the_mean_size": 8.2, "mean_absolute_difference_in_changes_between_members_as_percent_of_their_mean_size": 7.2}, "PBEsol against r²SCAN": {"on_each_member's_sign": {"agree": 5, "disagree": 0}, "on_each_pair's_order": {"agree": 9, "disagree": 0, "too_close_to_tell": 1}, "mean_difference": -0.016, "mean_absolute_difference_as_percent_of_the_mean_size": 9.4, "mean_absolute_difference_in_changes_between_members_as_percent_of_their_mean_size": 8.8}}}]}